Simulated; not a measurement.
{"formula": "CuIn3P2Te2", "space_group": "P-4m2", "property": "point defect", "of": {"defect": "Te on P's site"}, "method": {"name": "DD-RSH-CAM supercell at one k-point, with the atoms held where r²SCAN+rVV10 left them after a search in PBEsol, and corrected for its size", "program": "VASP 6.6.1, with our DFT code for the band gap and the permittivities, and pydefect 0.10.1 for the correction", "known_error": "This sort of defect wasn't checked systematically, but donors' levels deeper than 0.1 eV were 0.4 eV from measured ones on average, and anion vacancies' 0.2 eV."}, "notes": ["Those differ slightly, which adds to the error of any difference between the runs, and can by itself fail a check.", "Charges from +1 to −1 were calculated, in a supercell of 48 atoms whose images lie 9.5 Å apart. There, at one mean-value k-point, away from Γ, VASP relaxed eleven defect structures with PBEsol, and then, with r²SCAN+rVV10, the best at each charge that the defect held. A relaxation stops, often at its first step in the second functional, once it is predicted to gain under 4 meV more in the first or 8 meV in the second, and that gain is counted. One that runs out of steps may have up to 50 meV left. The size correction (after Kumagai and Oba) uses a static permittivity of 12.0 to 12.2 by axis, from our DFT code's perturbation theory with r²SCAN. That functional gives this crystal a direct gap of only 0.32 eV, so the permittivity is a rough one, from a coarse k-mesh that avoids the points of high symmetry.", "Only the nearest neighbours are listed, so longer bonds may be left out.", "A shallow level's depth isn't the hybrid's own, since the model takes its mass and permittivity from the study in r²SCAN.", "The remaining notes are on the crystal's structure and ground state.", "The ground state's two gaps alone don't show whether spin–orbit coupling has inverted the bands.", "r²SCAN+rVV10 puts Cu's and Ag's filled d levels too high, so such a compound's gap is typically 0.6 to 1.1 eV too narrow, and can close.", "With spin–orbit coupling a gap in r²SCAN+rVV10 is usually too narrow, unless the bands are inverted, so it needn't be nearer the real one than the gap without."], "caution": "Some of these results are doubtful; see the notes after them.", "values": {"host_band_gap_eV": 0.97, "stable_charges": [1, 0], "transition_levels": [{"charges": "+1/0", "above_valence_band_eV": 0.97, "below_conduction_band_eV": 0.0, "kind": "shallow donor"}]}, "structure": {"cell": {"a": 4.262, "c": 12.137}, "sites": [["Cu", "1a", 0, 0, 0], ["In", "1d", 0, 0, 0.5], ["In", "2f", 0.5, 0.5, 0.2639], ["P", "2g", 0, 0.5, 0.3817], ["Te", "2g", 0, 0.5, 0.8845]], "relaxed_in": "r²SCAN+rVV10", "starting_structure": "a calculated one, made by putting other elements into a structure from the Materials Project or the Crystallography Open Database and relaxing it with the learned potential PET-OMat"}, "ground_state": {"method": "r²SCAN+rVV10", "program": "our DFT code", "energy_above_hull_meV_per_atom": 12, "magnetic_order": "none"}, "notes_on_the_results": {"notes": ["VASP then ran DD-RSH-CAM on two of the defect's structures and on the perfect cell, with the atoms held. Those are the states that were stable in r²SCAN or might become so, and the hybrid hasn't tested any other charge. The valence-band top is the perfect cell's highest level, moved by r²SCAN's step from its k-point to the true top, and the gap of 1.0 eV is DD-RSH-CAM's by our DFT code. These values leave out spin–orbit coupling, which narrows the ground state's gap by 0.12 eV. DD-RSH-CAM's share of exact exchange falls from 100% at short range to 9% at long range, which is the inverse of the crystal's electronic permittivity, and is half way between at 0.4 Å. In our tests DD-RSH-CAM gives Cu₂O its measured gap, but makes those of CuCl, CuBr and CuI 0.5 to 0.8 eV too wide.", "As the Fermi level rises through the gap, the defect's charge goes from +1 to 0. (+1/0) is shallow: no deeper state of its electron was found, and a hydrogen-like model with a calculated band mass of 0.084 free-electron masses binds it by under 0.01 eV. No negative state was found to be stable in the gap.", "Counting from the valence-band top, the study from r²SCAN+rVV10's energies, in HSE06's gap of 0.8 eV, has (+1/0) shallow, under 0.01 eV from the conduction-band bottom by a hydrogen-like model.", "At a charge of +1, it has 4 In at 2.88 Å, where P had 4 In at 2.57 Å.", "In DD-RSH-CAM some of the charge is in a band at a charge of 0, so that state is left out.", "At a charge of −1 the extra electrons spread widely from each of the search's usual starting structures that settled in PBEsol, whose conduction band lies too low. So four distorted starting structures were relaxed again at a k-point where that band lies 0.49 eV higher. The lowest structure that kept those electrons localised was relaxed in r²SCAN+rVV10 at the usual k-point, and kept them there too.", "These further numbers aren't settled. A state at a charge of 0 isn't counted, since some of the charge is in a band. If it is counted, then by DD-RSH-CAM's own states, at +1 and 0, (+1/0) lies 0.55 eV inside the conduction band. The energy of so spread an electron depends on the cell. At its one k-point, the perfect crystal's lowest empty level lies 0.84 eV above the conduction-band bottom, and the electron gains up to 0.15 eV by exchange with itself."]}, "run_times": {"this_property": ["Our DFT code, r²SCAN DFPT permittivity and Born charges with their ground state (8 atoms, 243 k-points, 1,944-point k-mesh for the density and further k-points of its own for the field's response): 49 s on 16 vCPUs (AMD EPYC).", "Our DFT code, RPA@r²SCAN dielectric matrix at one q-point with its ground state (8 atoms, 4 k-points, 920 empty bands, 150 eV screening cutoff): 20 s on 16 vCPUs (AMD EPYC).", "Our DFT code, DD-RSH-CAM single point, 2 runs (8 atoms, 147 k-points): 2.1 min each on 16 vCPUs (AMD EPYC).", "Our DFT code, DD-RSH-CAM's screened stand-in single point with band energies (8 atoms, 147 k-points, bands at 3 k-points): 3.3 min on 16 vCPUs (AMD EPYC).", "Our DFT code, r²SCAN single point, 2 runs (8 atoms): 10 s (50 k-points) and 14 s (243 k-points) on 4 vCPUs (AMD EPYC).", "Our DFT code, r²SCAN single point with band energies, 4 runs (8 atoms): from 10 s (147 k-points, bands at 4 k-points) to 25 s (100 k-points, bands at 78 k-points) on 4 vCPUs (AMD EPYC), summing to 58 s.", "Our DFT code, HSE06 single point with band energies (8 atoms, 147 k-points, bands at 3 k-points): 2.2 min on 16 vCPUs (AMD EPYC).", "Our DFT code, HSE06 single point (8 atoms, 147 k-points): 69 s on 16 vCPUs (AMD EPYC).", "Our DFT code, r²SCAN DFPT permittivity and Born charges with their ground state (8 atoms, 36 k-points): 4.1 min on 4 vCPUs (AMD EPYC).", "Our DFT code, r²SCAN DFPT Γ-point phonons with their ground state (8 atoms, 36 k-points): 12 min on 4 vCPUs (AMD EPYC).", "pydefect, finite-size charge corrections, 12 runs: 2 to 3 s each on 4 vCPUs, summing to 31 s.", "Its runs, timed or not, include those on the perfect crystal, and the semilocal search for the defect's structures."]}}